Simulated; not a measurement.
{"formula": "YZrF7", "space_group": "P2_1", "property": "lattice thermal conductivity", "of": {"temperature_K": 300}, "method": {"name": "the phonons' Boltzmann equation by relaxation times, with three-phonon and isotope scattering, and wave-like tunnelling between branches, on forces from r²SCAN", "program": "The DFT code and phono3py 4.13, with our own scripts for the force constants", "known_error": "In our tests near 300 K, some in PBEsol, crystals that were too anharmonic for this method or had imaginary modes came out at 0.3 to 4 times the measured value."}, "notes": ["The crystal is taken as perfectly ordered, and any mixing of its elements on one kind of site, as in a solid solution, would usually lower the conductivity, and greatly if their masses differ widely.", "An element's sites are numbered in the order in which the structure lists them.", "Wavevectors q are in the reciprocal axes of the conventional cell.", "The remaining notes are on the crystal's structure and ground state.", "The gap of a halide in r²SCAN is typically 25 to 35% too narrow, by our tests."], "caution": "Some of these results are doubtful; see the notes after them.", "structure": {"cell": {"a": 6.038, "b": 5.767, "c": 8.218, "beta": 103.09}, "sites": [["Y", "2a", 0.1521, 0, 0.1869], ["Zr", "2a", 0.316, 0.9925, 0.7258], ["F", "2a", 0.0378, 0.2933, 0.0179], ["F", "2a", 0.0686, 0.2314, 0.7087], ["F", "2a", 0.1004, 0.721, 0.7095], ["F", "2a", 0.2657, -0.0017, 0.4759], ["F", "2a", 0.3626, 0.9909, 0.9755], ["F", "2a", 0.4375, 0.2535, 0.265], ["F", "2a", 0.4311, 0.7294, 0.2541]], "relaxed_in": "r²SCAN", "starting_structure": "a calculated one from the Materials Project"}, "values": {"conductivity_W_per_m_K": null}, "ground_state": {"method": "r²SCAN", "program": "dft", "energy_above_hull_meV_per_atom": 19, "magnetic_order": "none"}, "notes_on_the_results": {"notes": ["The conductivity isn't settled, since the fitted force constants give imaginary phonons, among them one of 17i cm⁻¹ at q = (1/2, 0, 0) (in the Brillouin zone of P2_1), with 96% of its kinetic energy on F (39% on F1 and 18% on F3), so the crystal may be unstable at 0 K in this method, though the error from the fit or the k-points can be as large in a soft mode.", "With the imaginary modes simply left out, phono3py gives 1.2 W/(m K) at 300 K, as a mean over directions, with principal values from 1.0 to 1.4. That is by relaxation times and tunnelling, and without four-phonon scattering. It may be far off, and counts as no value. In our test in DFT, five real crystals with modes of up to 110i cm⁻¹ came out at 0.3 to 1.9 times their measured conductivities.", "Its harmonic spectrum, by frozen waves, leaves it unsettled whether any mode is imaginary. The lowest came out at 5i cm⁻¹ at q = (1/2, 0, 0).", "The remaining notes are on the crystal's structure and ground state.", "Another structure of this formula, one built by analogy in space group P2_1/c, lies 5 meV per atom below the crystal."]}, "run_times": {"this_property": ["Drawing of randomly displaced supercells: 3 s on 4 vCPUs (AMD EPYC).", "r²SCAN single point, 126 runs: from 6 s (90 atoms, 2 k-points) to 21 s (90 atoms, 6 k-points) on 16 vCPUs (AMD EPYC), summing to 22 min.", "r²SCAN single point, 20 runs: from 14 s (54 atoms, 4 k-points) to 25 s (72 atoms, 3 k-points) on 4 vCPUs (AMD EPYC), summing to 5.8 min.", "r²SCAN DFPT permittivity and Born charges with their ground state (18 atoms, 36 k-points, further k-points of its own for the field's response): 36 s on 4 vCPUs (Intel Xeon 6975P-C).", "phono3py, harmonic phonons, after a fit of force constants to given forces (18 atoms, 405 q-points): 7.7 min on 16 vCPUs (AMD EPYC).", "phono3py, phonon Boltzmann transport by relaxation times with three-phonon scattering, after a fit of force constants to given forces (18 atoms, 405 q-points): 11 min on 16 vCPUs (AMD EPYC).", "Together these used 11 vCPU-hours."]}}